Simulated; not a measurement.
{"formula": "NiPd3As2", "space_group": "Ibam", "property": "optical response and colour of a metal", "method": {"name": "r²SCAN", "program": "dft", "known_error": "In our tests on 21 metals, its reflectance near 633 nm missed the measured one by 4 percentage points in the median, but by 19 to 28 in copper, TiN and AuAl₂, and in an earlier test by 38 in VN."}, "notes": ["The spectrum is that of independent particles, without local fields or spin–orbit coupling. The free electrons' damping isn't calculated, but taken as 0.1 eV. The transitions between bands are smeared by 0.1 eV, and their lifetimes, which would smooth peaks and dips, are left out.", "A reflectance is a flat surface's at normal incidence, and the colour is that of its mirror reflection in daylight. They and ε are means over polarisations. The film is free-standing and has that mean ε, and the sunlight is AM1.5G. The sphere is far smaller than the wavelength, and a value for a range is a mean over photon energy.", "The lowest plasmon is taken as the first energy at which ε₁ rises through zero with an ε₂ under 2, or under 5 if that zero is sharp. The strongest peak of energy loss can lie far higher. Over 8 eV ε₁ often grazes zero, so the plasmon can be many eV wide, and another zero could have counted. Its energy hasn't been tested against measurement."], "structure": {"cell": {"a": 5.807, "b": 12.078, "c": 5.24}, "sites": [["Ni", "4a", 0, 0, 0.25], ["Pd", "4b", 0.5, 0, 0.25], ["Pd", "8j", 0.2164, 0.178, 0], ["As", "8j", 0.2252, 0.8772, 0]], "relaxed_in": "r²SCAN", "starting_structure": "a calculated one from the Alexandria database"}, "values": {"unscreened_plasma_energy_of_free_electrons_eV": 4.05, "least_unscreened_plasma_energy_over_polarisations_eV": 3.73, "polarisation_of_plasmon_and_onset": "along a", "lowest_plasmon_eV": 15.98, "interband_onset_eV": null, "reflectance_percent": {"450 nm": 45, "550 nm": 48, "633 nm": 50, "650 nm": 51}, "permittivity_at_633_nm": {"ε1": -0.66, "ε2": 14}, "interband_ε2": {"0.5 eV": 76, "0.75 eV": 32, "1 eV": 21, "1.25 eV": 23, "1.5 eV": 19, "2 eV": 14, "3 eV": 13, "5 eV": 6.1}, "plasmonic_quality_−ε1/ε2_at_633_nm": 0.05, "colour_CIELAB": {"L*": 75, "a*": 1, "b*": 3, "C*": 3}, "sunlight_absorbed_by_an_opaque_piece_percent": 42, "daylight_through_a_10_nm_film_percent": 31, "width_of_hyperbolic_range_eV": 0.0, "absorption_of_a_small_sphere_in_water_um2_per_um3": {"400 to 700 nm": 18, "700 to 1350 nm": 6.9}, "mean_interband_ε2_from_800_to_2500_nm": 30}, "ground_state": {"method": "r²SCAN", "program": "dft", "energy_above_hull_meV_per_atom": 61, "magnetic_order": "none"}, "notes_on_the_results": {"notes": ["The free electrons' plasma energy is 4.05 eV (4.5 along a, 3.7 along b and 3.8 along c). The plasmon is given for light polarised along a, where the crystal conducts best. That polarisation's ε₁ first rises through zero at 2.18 eV, but with an ε₂ of 11 that is too damped to count as a plasmon. The lowest zero that is sharp, or has little loss, is the plasmon at 15.98 eV.", "For light polarised along a, the ε₂ of the transitions between bands is already over 1 at 0.3 eV, the lowest energy that is looked at, so no onset is given. A clear window, in which it stays under 1 just above the plasmon, is looked for only where the plasmon lies under 5 eV.", "At 633 nm, by axis, ε is −2.3 + 12i along a, −3.7 + 16i along b and 4.0 + 15i along c. Depending on the polarisation, it reflects 49% along a, 55% along b and 44% along c, a contrast of 11 points.", "The absorption of a small sphere of it in water has no strong, clear peak between 0.5 and 5 eV, but rises to 75 μm² per μm³ by 5 eV. The sphere's plasmon needs ε₁ near −3.5 and a small ε₂.", "From 2.80 eV to 4.34 eV, ε₁ is negative for one polarisation and positive for another, and that is the widest of several such stretches. But to count as hyperbolic it has to be larger in size than ε₂ in both, and no such range is 0.05 eV wide. Within that stretch it comes nearest at 3.52 eV, where ε is 0.80 + 9.6i along a, 1.5 + 10i along b and −3.4 + 12i along c."]}, "run_times": {"this_property": ["r²SCAN single point with independent-particle optics (12 atoms, 320 k-points, 160-point k-mesh for the optics, 200 bands, k·p interpolation between the k-points): 4.5 min on 4 vCPUs (Intel Xeon)."]}}